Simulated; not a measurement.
{"fragment": "cyclo[C(CH3)(SiH)CHCHCHCH]", "formula": "SiC6H8", "face": "ScSi(010)", "about": "Part of a network of reactions for the thermal atomic layer deposition of ScSi on itself. The slab was cut from the crystal at rev-vdW-DF2's lattice (a = 3.975, b = 9.870, c = 3.658 Å), and is 7.6 Å thick, with its lowest 50% of atoms held and Sc and Si outermost. In rev-vdW-DF2 it had the lowest surface energy of 26 endings of 9 low-index faces that aren't polar, each in its smallest cell, at chemical potentials midway between those of the film's equilibria with its two neighbouring solids. In rev-vdW-DF2's tests of this slab with Cl, CO and an adatom, a finer k-mesh than the energies' moved an energy of adsorption by up to 0.01 eV (0.6%), a wider cell (where the site was the same) by 0.007 eV (0.3%), and more held layers by 0.02 eV (1.1%), where the percentages are of those energies' mean size. Its low work function can bring the program's warning of density in the vacuum, but 7.5 Å more vacuum moved the energies of HN(CH₃)₂, CH₃ and Br by at most 0.001 eV (0.1% of their binding).", "method": "Plane-wave PAW DFT. rev-vdW-DF2 made the structures and vibrations, from starts that learned potentials proposed, and r²SCAN+rVV10, optB88-vdW and RPBE are single points on those structures. optB88-vdW is close kin to rev-vdW-DF2, so their agreement shows little, and RPBE has no dispersion, so it binds large fragments too weakly. A star marks what is adsorbed. Each fragment is alone in its cell on a clean face, where a film that grows is crowded and rough. Energies are electronic, with no zero-point energy unless they say so. The slab is Sc32Si32, with its lowest 32 atoms held, in a cell of 1.16 nm² by 25 Å, with a dipole correction. Its k-mesh is 2×2 shifted for structures and 3×3 for energies, which are extrapolated from a Gaussian smearing of 0.2 eV. Each energy had a search for lower electronic states. rev-vdW-DF2's also tested for a magnet, and the other methods have spin only where it found one. Free molecules and solids were relaxed in rev-vdW-DF2 too, in cells and meshes of their own, and each method has one cutoff for them and the slab. Atoms count as bonded within 1.22 times the sum of their covalent radii plus 0.1 Å, and hollows of different stacking aren't told apart. Wavenumbers are with the slab held still, so by the reduced mass the stretch of a bond to one of its atoms is too low, by up to about half where that atom is much the lighter.", "search": "The learned potential PET-MAD relaxed 112 starts, which were made by docking it at random sites. It then tried 96 changes to the lowest. Another learned potential relaxed 144 more starts. DFT relaxed 5 of the proposed structures.", "known_errors": ["Against 9 binding energies of H, O and small molecules on Ru, Rh and Ir, derived from measurements, the mean absolute error was 0.33 eV (29% of the mean size) in rev-vdW-DF2, 0.49 (43%) in r²SCAN+rVV10, 0.33 (29%) in optB88-vdW and 0.29 (25%) in RPBE. In rev-vdW-DF2, all of them were too strong. RPBE's error is mostly that of NH₃ and two alkanes, which it binds too weakly or not at all. In rev-vdW-DF2, 7 differences between them of over 0.2 eV (0.61 on average) were 25% off, and 100% had the right sign. So rev-vdW-DF2 missed our pass mark (0.2 eV and 25%, with differences under 50% off and 85% right in sign). Trends between faces are barely tested. No measured case had a halogen, a precursor or a large ligand, or was on Mo or a compound.", "A random 75 early fragments were searched again, about three times as hard and from another seed. In rev-vdW-DF2 that found a state over 0.1 eV lower (3% of a mean formation energy) in 6 of them, by at most 0.8 eV. The larger ones among them had had about 50 to 65 starts on PET-MAD, where later ones have 112."], "first_starts_that_became_something_else_on_PET-MAD": {"[CH3][C]12[CH][CH][CH][CH]1[SiH]2*": 33, "(MeCp)* + SiH*": 22, "cyclo[C(CH3)CHCCHCH]* + SiH2*": 1}, "formation_energy_eV": {"reaction": "6 CH4(g) + SiH4(g) → cyclo[C(CH3)(SiH)CHCHCHCH]* + 10 H2(g)", "rev-vdW-DF2": 5.04, "r²SCAN+rVV10": 5.91, "optB88-vdW": 4.99, "RPBE": 7.09, "range": "2.10 eV, 36% of their mean size (0.92 eV without RPBE)", "signs": "agree"}, "in_rev-vdW-DF2": {"bonded": "Si to 2 Sc and 1 Si; H to 1 Sc; C to 1 Sc", "bonds_to_the_slab_Å": {"Si6–Si(s)": [2.43], "Si6–Sc(s)": [2.65, 2.87], "H7–Sc(s)": [2.06], "C10–Sc(s)": [2.75]}, "own_bonds_Å": {"C1–C5": 1.54, "C5–Si6": 1.97, "Si6–H7": 1.6, "C5–C8": 1.49, "C8–C10": 1.38, "C10–C12": 1.45, "C5–C14": 1.5, "C12–C14": 1.38}, "bader_charge_e": -0.95, "bader_charges_e": {"C1": 0.03, "C5": -0.5, "Si6": 0.69, "C8": -0.14, "C10": -0.14, "C12": -0.1, "C14": -0.16}, "work_function_eV": {"clean": 2.93, "with_it": 3.08}, "d_band_centre_of_the_bonded_atoms_when_clean_eV": 1.38, "largest_move_of_a_slab_atom_Å": 0.15, "wavenumbers_cm-1": "60 68 78 114 157 180 192 250 260 267 326 404 522 553 575 668 680 766 793 805 835 844 934 990 1026 1033 1042 1084 1128 1174 1255 1340 1356 1417 1436 1441 1476 1531 2919 2985 3005 3058 3077 3094 3099", "poses_and_their_eV_above_it_on_the_structures_mesh": [["Si to 2 Sc and 1 Si; H to 1 Sc; C to 2 Sc; C to 1 Sc (×3)", -0.04], ["Si to 2 Sc and 1 Si; H to 1 Sc; C to 1 Sc", 0.0], ["Si to 2 Sc and 1 Si; H to 1 Sc; C to 1 Sc (×3); C to 2 Sc", 0.11]], "structure_Å": "C1 0.00 0.00 4.45; H2 1.09 -0.05 4.56; H3 -0.45 -0.59 5.27; H4 -0.30 1.05 4.58; C5 -0.45 -0.53 3.08; Si6 0.38 0.61 1.71; H7 1.84 0.00 1.96; C8 -0.10 -1.96 2.84; H9 0.90 -2.37 3.02; C10 -1.24 -2.68 2.54; H11 -1.30 -3.76 2.41; C12 -2.37 -1.77 2.56; H13 -3.41 -2.08 2.44; C14 -1.93 -0.50 2.86; H15 -2.55 0.37 3.07; Si(s) -0.11 -0.19 -0.53; Sc(s) -0.32 2.54 0.04; Sc(s) 2.59 -0.15 0.05; Sc(s) 0.05 -2.81 0.13"}, "run_times": ["a search for a fragment's poses with the learned potential PET-MAD (79 atoms): 443 s on 16 vCPUs (AMD EPYC).", "relaxations with a learned potential, and not DFT (79 atoms): 36 s on one shared H100.", "rev-vdW-DF2 relaxation of a slab, 6 runs (64 to 79 atoms): 66 to 323 s each on 16 vCPUs (AMD EPYC, Intel Xeon).", "rev-vdW-DF2 single point on a slab, with a search for lower electronic states, 4 runs (64 to 79 atoms): 26 to 563 s each on 16 vCPUs (AMD EPYC, Intel Xeon).", "r²SCAN+rVV10 single point on a slab, with a search for lower electronic states, 2 runs (64 to 79 atoms): 99 to 334 s each on 16 vCPUs (AMD EPYC, Intel Xeon).", "optB88-vdW single point on a slab, with a search for lower electronic states, 2 runs (64 to 79 atoms): 34 to 133 s each on 16 vCPUs (AMD EPYC, Intel Xeon).", "RPBE single point on a slab, with a search for lower electronic states, 2 runs (64 to 79 atoms): 48 to 73 s each on 16 vCPUs (Intel Xeon).", "rev-vdW-DF2 force constants of an adsorbate by finite differences in the DFT code, 3 runs (79 atoms): 402 to 1,099 s each on 16 vCPUs (AMD EPYC, Intel Xeon)."]}